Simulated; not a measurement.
{"formula": "Ba3SrO4", "space_group": "Cmmm", "property": "point defect", "of": {"defect": "Sr vacancy"}, "method": {"name": "HSE06 supercell at one k-point, with the atoms held where r²SCAN left them after a search in PBEsol, and corrected for its size", "program": "VASP 6.6.1, with our DFT code for the band gap and the permittivities, and pydefect 0.10.1 for the correction", "known_error": "This sort of defect wasn't checked systematically, but donors' levels deeper than 0.1 eV were 0.3 eV from measured ones on average, and anion vacancies' 0.5 eV; it binds localised holes less deeply than our study in r²SCAN, by up to 2 eV in the widest gaps."}, "notes": ["Charges from +2 to −2 were calculated, in a supercell of 48 atoms whose images lie 10.2 Å apart. There, at one mean-value k-point, away from Γ, VASP relaxed 17 defect structures with PBEsol, and then, with r²SCAN, the best at each charge that the defect held. A relaxation stops, often at its first step in the second functional, once it is predicted to gain under 4 meV more in the first or 8 meV in the second, and that gain is counted. One that runs out of steps may have up to 50 meV left. The size correction (after Kumagai and Oba) uses a static permittivity of 49 to 64 by axis.", "At a charge of 0 or above, the vacancy's holes can bond the anions around it in many ways. So further starting structures brought those anions together, or moved one towards the empty site. The most promising new structures, if any, were also relaxed in r²SCAN, and count where it finds them clearly lower. A still lower one isn't ruled out.", "The remaining notes are on the crystal's structure and ground state.", "The gap in r²SCAN is typically 20 to 30% too narrow, by our tests."], "caution": "Some of these results are doubtful; see the notes after them.", "values": {"host_band_gap_eV": 3.4, "stable_charges": null, "transition_levels": [{"charges": "0/-1", "above_valence_band_eV": null, "below_conduction_band_eV": null}, {"charges": "-1/-2", "above_valence_band_eV": null, "below_conduction_band_eV": null}]}, "structure": {"cell": {"a": 7.719, "b": 10.903, "c": 3.853}, "sites": [["Ba", "2a", 0, 0, 0], ["Ba", "4f", 0.25, 0.25, 0.5], ["Sr", "2b", 0.5, 0, 0], ["O", "4h", 0.2595, 0, 0.5], ["O", "4i", 0, 0.2559, 0]], "relaxed_in": "r²SCAN", "starting_structure": "a calculated one from the Alexandria database"}, "ground_state": {"method": "r²SCAN", "program": "our DFT code", "energy_above_hull_meV_per_atom": 24, "magnetic_order": "none"}, "notes_on_the_results": {"notes": ["VASP then ran HSE06 on three of the defect's structures and on the perfect cell, with the atoms held. Those are the states that were stable in r²SCAN or might become so, and the hybrid hasn't tested any other charge. The valence-band top is the perfect cell's highest level, moved by r²SCAN's step from its k-point to the true top, and the gap of 3.4 eV is HSE06's by our DFT code.", "As the Fermi level rises through the gap, the defect's charge seems to go from 0 to −1, then −2. (0/−1) isn't settled: at a charge of 0, a further hole may well be held like the one before it, but this method can't show by how much. (−1/−2) isn't settled: at a charge of −1, the study in r²SCAN, with self-interaction taken out, traps its hole, and the hybrid binds it less than that study does, and by under 0.6 eV if at all, on a structure from that study. It isn't known whether the defect can turn positive.", "Counting from the valence-band top, the study from r²SCAN's energies, in the same gap, has (0/−1) not settled; (−1/−2) at 0.92 eV. That study's energy at a charge of −1 isn't plain r²SCAN's, whose self-interaction tends to spread a carrier. The trapped hole's energy is taken from its orbital, as calculated in the same structure without that carrier.", "At a charge of −2, its 6 nearest O (at first 2.67 Å away) move about 0.3 Å outwards.", "With self-interaction taken out, the study in r²SCAN traps a hole 0.92 eV from the valence-band top, at a charge of −1. Methods can differ by half an eV or more on such a carrier, even on one structure.", "These further numbers aren't settled. A state at a charge of −1 isn't counted, since a carrier is bound less than in r²SCAN with its self-interaction taken out. If it is counted, then by HSE06's own states, at −1 and −2, (−1/−2) lies 0.57 eV above the valence-band top.", "The study in r²SCAN has these doubts, which the hybrid hasn't tested. With the Fermi level at the conduction-band bottom, Ba on Sr's site and a distant vacancy of Ba together cost 0.7 eV less, so there this vacancy may turn into such a pair.", "HSE06 often makes so wide a gap too narrow, by a few tenths of an eV or, in the widest, by over 2 eV, so levels may lie further from one edge or both than is given, and one just inside the true gap may be missed."]}, "run_times": {"this_property": ["Our DFT code, r²SCAN single point (8 atoms, 54 k-points): 5 s on 4 vCPUs (AMD EPYC).", "Our DFT code, HSE06 single point with band energies (8 atoms, 54 k-points, bands at 1 k-point): 27 s on 16 vCPUs (AMD EPYC).", "Our DFT code, r²SCAN single point with band energies (8 atoms, 128 k-points, bands at 4 k-points): 7 s on 4 vCPUs (AMD EPYC).", "Our DFT code, r²SCAN DFPT Γ-point phonons, permittivity and Born charges with their ground state (8 atoms, 96 k-points, further k-points of its own for the field's response): 20 s on 16 vCPUs (AMD EPYC).", "pydefect, finite-size charge corrections, 23 runs: 2 to 4 s each on 4 vCPUs (AMD EPYC), summing to 56 s.", "Its runs, timed or not, include those on the perfect crystal, and the semilocal search for the defect's structures."]}}